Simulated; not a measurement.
{"formula": "PdAgGa3", "space_group": "C2/m", "property": "orbital make-up of the electronic states", "method": {"name": "r²SCAN, with Löwdin's projections of the states", "program": "our DFT code", "known_error": "In our tests on 61 crystals, our DFT code and VASP agreed within 0.05 eV on a centre and 1 point on a share nine times in ten, but another choice of orbitals often changes a share by 10 to 60% of itself, and typically moves a centre by 0.1 eV, or by 0.3 for an early metal's d and 0.7 for a metal's p."}, "notes": ["Our DFT code projects the states on free atoms' orbitals, made orthogonal by Löwdin's method, and our own script averages over energy, so counts and shares are approximate.", "A shell's centre is the mean energy of the middle 80% of its filled states, over all its element's atoms, and its marks are the means around their 10% and 90% points. Its count includes its share of the bonds, so a formally empty shell has one too.", "Energies are from the Fermi level, and states are counted down to −12 eV, or −17 for Ga 4s and Ga 4p. A shell may have gaps between its marks, so its centre is a mean and needn't be a level. Weight in a distant band can pull a mark far out, and the centre too.", "Densities of states are of both spins, and are converged to about 5%, except beside narrow peaks and in dips. Those at the Fermi level are averaged over about 0.1 eV, so beside a steep edge they take in its tail.", "The rest of the states lies in shells that aren't named, such as most elements' outer s, or in no orbital, as between the atoms. Most metals' empty p shells aren't projected on, so their neighbours' counts and shares take in part of that weight."], "structure": {"cell": {"a": 7.12, "b": 7.357, "c": 6.677, "beta": 102.48}, "sites": [["Pd", "4i", 0.1024, 0, 0.3374], ["Ag", "4i", 0.4361, 0, 0.1837], ["Ga", "4g", 0, 0.1845, 0], ["Ga", "8j", 0.2187, 0.1869, 0.6816]], "relaxed_in": "r²SCAN", "starting_structure": "a calculated one from the Alexandria database"}, "values": {"filled_shells": {"Pd 4d": {"electrons_per_atom": 9.3, "centre_eV": -3.92, "lower_mark_eV": -5.8, "upper_mark_eV": -2.2}, "Ag 4d": {"electrons_per_atom": 9.8, "centre_eV": -5.29, "lower_mark_eV": -6.3, "upper_mark_eV": -4.0}, "Ga 4s": {"electrons_per_atom": 1.1, "centre_eV": -6.7, "lower_mark_eV": -9.9, "upper_mark_eV": -1.4}, "Ga 4p": {"electrons_per_atom": 2.1, "centre_eV": -4.01, "lower_mark_eV": -8.5, "upper_mark_eV": -0.7}}, "states_at_the_fermi_level_per_eV_per_atom": 0.27, "mean_states_per_eV_per_atom_in_ranges_from_the_fermi_level": {"−1.5 to 0 eV": 0.32, "−0.3 to 0 eV": 0.27, "0 to 0.3 eV": 0.29, "0 to 1.5 eV": 0.31}, "shares_at_the_fermi_level_percent": {"Ga 4p": 52, "Ga 4s": 23, "Pd 4d": 13, "Ag 4d": 4, "the rest": 8}, "states_at_the_fermi_level_per_eV_per_atom_of_its_element": {"Pd 4d": 0.18, "Ag 4d": 0.056, "Ga 4s": 0.11, "Ga 4p": 0.24}}, "ground_state": {"method": "r²SCAN", "program": "our DFT code", "energy_above_hull_meV_per_atom": 97, "magnetic_order": "none"}, "notes_on_the_results": {"notes": ["Within 1.5 eV of the Fermi level the density of states, per eV and atom and averaged over about 0.1 eV, is highest (0.45) at −0.80 eV. Within 1.5 eV of the Fermi level it is lowest (0.23) at −1.30 eV."]}, "run_times": {"this_property": ["Our DFT code, r²SCAN single point with density of states (10 atoms, 294 k-points, 1,690-point k-mesh for the density of states): 51 s on 16 vCPUs (Intel Xeon)."]}}